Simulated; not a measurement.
{"formula": "PbAs2O6", "space_group": "P6_3/mcm", "property": "spin–orbit splittings at the band edges", "method": {"name": "r²SCAN with spin–orbit coupling", "program": "dft", "known_error": "In our tests on 11 semiconductors with no atom heavier than tellurium, r²SCAN's split-off energies were typically 5% under the measured ones (in Carrier and Wei, arXiv:cond-mat/0403409), while its gaps are usually too narrow, and its spin splittings have had only one test against measurement (Sakano et al., arXiv:1205.3005)."}, "notes": ["The bands, and so the gap, were made self-consistent with spin–orbit coupling, with no atom moved.", "The crystal has an inversion, which with time reversal keeps every level twofold, so no band's spins are split.", "The remaining notes are on the crystal's structure and ground state.", "The gap in r²SCAN is typically 20 to 30% too narrow, by our tests.", "With spin–orbit coupling a gap in r²SCAN is usually too narrow, so it needn't be nearer the real one than the gap without."], "structure": {"cell": {"a": 4.886, "c": 11.062}, "sites": [["Pb", "2a", 0, 0, 0.25], ["As", "4d", "1/3", "2/3", 0], ["O", "12k", 0.3838, 0, 0.0936]], "relaxed_in": "r²SCAN", "starting_structure": "a guess, made by putting other elements into another crystal's structure, and relaxing or resizing it with learned potentials"}, "values": {"r²SCAN_gap_without_the_coupling_eV": 3.12, "r²SCAN_gap_with_the_coupling_eV": 2.95, "valence_top_at": "K", "conduction_bottom_at": "Γ", "valence_spin_splitting_meV": 0, "valence_spin_splitting_coefficient_α_eV_Å": 0, "conduction_spin_splitting_meV": 0, "conduction_spin_splitting_coefficient_α_eV_Å": 0}, "ground_state": {"method": "r²SCAN", "program": "dft", "energy_above_hull_meV_per_atom": 0, "magnetic_order": "none"}, "notes_on_the_results": {"notes": ["Without the coupling, neither edge is a threefold level that lies clear of the other bands, so no split-off energy is given."]}, "run_times": {"this_property": ["r²SCAN+SOC single point with band energies (18 atoms, 50 k-points, with a search for the band edges over many further k-points): 6 s on 16 vCPUs (AMD EPYC)."]}}